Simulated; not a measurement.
{"formula": "LiCl2", "space_group": "P-1", "property": "effective masses", "method": {"name": "r²SCAN+rVV10 without spin–orbit coupling or phonons, as the bare bands' conductivity masses, averaged over each edge's carriers at 300 K", "program": "The DFT code and BoltzTraP2 26.3.1", "known_error": "In our tests against HSE06 with spin–orbit coupling, r²SCAN's mean masses were 8% off for the electrons of 12 semiconductors and 13% off for the holes of nine, which were mostly too light."}, "notes": ["A carrier's mass is the harmonic mean over directions.", "The distance to the next band is the least at one k-point, among the states within 0.1 eV of the edge.", "Coordinates of k are in the reciprocal axes of the conventional cell.", "The remaining notes are on the crystal's structure and ground state.", "The gap of a halide in r²SCAN+rVV10 is typically 25 to 35% too narrow, by our tests."], "caution": "The crystal's structure or ground state is in some doubt; see the notes after the results.", "values": {"electron_mass_mₑ": 1.9, "electron_masses_by_direction_mₑ": {"at 5° from [11−1]": 0.71, "at 5° from [1−10]": 9.2, "at 33° from [111]": 18}, "electron_density_of_states_mass_mₑ": 4.4, "effective_density_of_conduction_states_at_300_K_per_cm3": 2.3e+20, "conduction_bottom_at": "zone-boundary point k = (−0.5, 0.5, 0.5)", "distance_to_the_next_conduction_band_eV": 4.71, "hole_mass_mₑ": 2.0, "hole_masses_by_direction_mₑ": {"at 21° from [110]": 1.0, "at 10° from c": 2.0, "at 5° from [1−10]": 26}, "hole_density_of_states_mass_mₑ": 5.1, "effective_density_of_valence_states_at_300_K_per_cm3": 2.9e+20, "valence_top_at": "zone-boundary point k = (0.5, 0, −0.5)", "distance_to_the_next_valence_band_eV": 0.15}, "structure": {"cell": {"a": 3.802, "b": 3.828, "c": 9.167, "alpha": 97.07, "beta": 101.19, "gamma": 104.68}, "sites": [["Li", "2i", 0.1012, 0.2562, 0.3652], ["Cl", "2i", 0.095, 0.1125, 0.9149], ["Cl", "2i", 0.3031, 0.3586, 0.6465]], "relaxed_in": "r²SCAN+rVV10", "starting_structure": "a calculated one from the Alexandria database"}, "ground_state": {"method": "r²SCAN+rVV10", "program": "dft", "energy_above_hull_meV_per_atom": 37, "magnetic_order": "none"}, "notes_on_the_results": {"notes": ["The remaining notes are on the crystal's structure and ground state.", "The crystal's relaxation moved far from the starting structure.", "The crystal's strongest bonds, judged by their lengths, formed layers before its relaxation, and now form a three-dimensional network."]}, "run_times": {"this_property": ["r²SCAN+rVV10 single point with band energies, 5 runs (6 atoms, 72 k-points): from 5 s (bands at 275 k-points) to 10 s (bands at 199 k-points) on 16 vCPUs (Intel Xeon), summing to 40 s.", "BoltzTraP2, band interpolation and Boltzmann transport (6 atoms, 4 bands, 734 irreducible k-points): 14 s on 4 vCPUs (AMD EPYC).", "Together these used 12 vCPU-minutes."]}}